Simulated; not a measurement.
{"series": "an adatom's exchange into the top layer, as the crystal changes (dopant: Ga; face: (001)-2×1; cover: none)", "what_changes": "the crystal", "about": "These values are gathered from the members' own records, and the series may have further members that aren't given here. A pair of members is compared in the methods that have both. The methods disagree on it if two put it in opposite orders, each by more than any stated margin, and it's otherwise too close to tell if one is within that margin. Signs are counted likewise. A percentage is null where the mean size is within the margin. Agreement between methods doesn't show that they're right.", "quantities": [{"quantity": "the barrier from the lowest earlier minimum on the surface to the saddle, in eV", "methods_and_checks": ["Plane-wave PAW DFT on slabs in the DFT code, with no zero-point terms. A learned potential proposed the structures, r²SCAN+rVV10 converged them, and any other method is a single point on those. This sort of step hasn't been checked against measurements. Where 17 of our saddles' energies from the gas were set against experiments, mostly for small molecules on silicon and metals, r²SCAN+rVV10 was off by 0.38 eV on average (70% of their mean size), and too low in 16. On the same structures the error was 0.30 eV (55%) in rev-vdW-DF2, 0.28 eV (51%) in RPBE. RPBE has no dispersion term, so can put a state that dispersion binds, as it does a large adsorbed molecule, far too high. The methods' agreement is therefore also counted without it."], "members": [{"member": "Ge", "r²SCAN+rVV10": 0.86, "HSE06-D3(BJ)": 0.93, "rev-vdW-DF2": 0.7, "RPBE": 0.73}, {"member": "Si", "note": "Its own record lists a doubt. In one of its states a bare dimer is flat, and the methods disagree on what that costs. ", "r²SCAN+rVV10": 1.35, "HSE06-D3(BJ)": 1.3, "rev-vdW-DF2": 1.38, "RPBE": 1.53}], "agreement": {"margin": 0.03, "all methods but RPBE": {"on_each_member's_sign": {"agree": 2, "disagree": 0}, "on_each_pair's_order": {"agree": 1, "disagree": 0}}, "all methods": {"on_each_member's_sign": {"agree": 2, "disagree": 0}, "on_each_pair's_order": {"agree": 1, "disagree": 0}}, "HSE06-D3(BJ) against r²SCAN+rVV10": {"on_each_member's_sign": {"agree": 2, "disagree": 0}, "on_each_pair's_order": {"agree": 1, "disagree": 0}, "mean_difference": 0.01, "mean_absolute_difference_as_percent_of_the_mean_size": 5.4, "mean_absolute_difference_in_changes_between_members_as_percent_of_their_mean_size": 24.5}, "rev-vdW-DF2 against r²SCAN+rVV10": {"on_each_member's_sign": {"agree": 2, "disagree": 0}, "on_each_pair's_order": {"agree": 1, "disagree": 0}, "mean_difference": -0.065, "mean_absolute_difference_as_percent_of_the_mean_size": 8.6, "mean_absolute_difference_in_changes_between_members_as_percent_of_their_mean_size": 38.8}, "RPBE against r²SCAN+rVV10": {"on_each_member's_sign": {"agree": 2, "disagree": 0}, "on_each_pair's_order": {"agree": 1, "disagree": 0}, "mean_difference": 0.025, "mean_absolute_difference_as_percent_of_the_mean_size": 14.0, "mean_absolute_difference_in_changes_between_members_as_percent_of_their_mean_size": 63.3}}}, {"quantity": "the largest rise on the whole way from the reactants to the products, any desorption included, in eV", "methods_and_checks": ["Plane-wave PAW DFT on slabs in the DFT code, with no zero-point terms. A learned potential proposed the structures, r²SCAN+rVV10 converged them, and any other method is a single point on those. This sort of step hasn't been checked against measurements. Where 17 of our saddles' energies from the gas were set against experiments, mostly for small molecules on silicon and metals, r²SCAN+rVV10 was off by 0.38 eV on average (70% of their mean size), and too low in 16. On the same structures the error was 0.30 eV (55%) in rev-vdW-DF2, 0.28 eV (51%) in RPBE. RPBE has no dispersion term, so can put a state that dispersion binds, as it does a large adsorbed molecule, far too high. The methods' agreement is therefore also counted without it."], "members": [{"member": "Ge", "r²SCAN+rVV10": 0.86, "HSE06-D3(BJ)": 0.93, "rev-vdW-DF2": 0.7, "RPBE": 0.73}, {"member": "Si", "note": "Its own record lists a doubt. In one of its states a bare dimer is flat, and the methods disagree on what that costs. ", "r²SCAN+rVV10": 1.35, "HSE06-D3(BJ)": 1.3, "rev-vdW-DF2": 1.38, "RPBE": 1.53}], "agreement": {"margin": 0.03, "all methods but RPBE": {"on_each_member's_sign": {"agree": 2, "disagree": 0}, "on_each_pair's_order": {"agree": 1, "disagree": 0}}, "all methods": {"on_each_member's_sign": {"agree": 2, "disagree": 0}, "on_each_pair's_order": {"agree": 1, "disagree": 0}}, "HSE06-D3(BJ) against r²SCAN+rVV10": {"on_each_member's_sign": {"agree": 2, "disagree": 0}, "on_each_pair's_order": {"agree": 1, "disagree": 0}, "mean_difference": 0.01, "mean_absolute_difference_as_percent_of_the_mean_size": 5.4, "mean_absolute_difference_in_changes_between_members_as_percent_of_their_mean_size": 24.5}, "rev-vdW-DF2 against r²SCAN+rVV10": {"on_each_member's_sign": {"agree": 2, "disagree": 0}, "on_each_pair's_order": {"agree": 1, "disagree": 0}, "mean_difference": -0.065, "mean_absolute_difference_as_percent_of_the_mean_size": 8.6, "mean_absolute_difference_in_changes_between_members_as_percent_of_their_mean_size": 38.8}, "RPBE against r²SCAN+rVV10": {"on_each_member's_sign": {"agree": 2, "disagree": 0}, "on_each_pair's_order": {"agree": 1, "disagree": 0}, "mean_difference": 0.025, "mean_absolute_difference_as_percent_of_the_mean_size": 14.0, "mean_absolute_difference_in_changes_between_members_as_percent_of_their_mean_size": 63.3}}}, {"quantity": "the reaction energy, in eV", "methods_and_checks": ["Plane-wave PAW DFT on slabs in the DFT code, with no zero-point terms. A learned potential proposed the structures, r²SCAN+rVV10 converged them, and any other method is a single point on those. This sort of step hasn't been checked against measurements. Where 17 of our saddles' energies from the gas were set against experiments, mostly for small molecules on silicon and metals, r²SCAN+rVV10 was off by 0.38 eV on average (70% of their mean size), and too low in 16. On the same structures the error was 0.30 eV (55%) in rev-vdW-DF2, 0.28 eV (51%) in RPBE. RPBE has no dispersion term, so can put a state that dispersion binds, as it does a large adsorbed molecule, far too high. The methods' agreement is therefore also counted without it."], "members": [{"member": "Ge", "r²SCAN+rVV10": 0.03, "HSE06-D3(BJ)": 0.07, "rev-vdW-DF2": 0.08, "RPBE": 0.11}, {"member": "Si", "note": "Its own record lists a doubt. In one of its states a bare dimer is flat, and the methods disagree on what that costs. ", "r²SCAN+rVV10": 0.05, "HSE06-D3(BJ)": 0.11, "rev-vdW-DF2": 0.25, "RPBE": 0.31}], "agreement": {"margin": 0.03, "all methods but RPBE": {"on_each_member's_sign": {"agree": 1, "disagree": 0, "too_close_to_tell": 1}, "on_each_pair's_order": {"agree": 0, "disagree": 0, "too_close_to_tell": 1}}, "all methods": {"on_each_member's_sign": {"agree": 1, "disagree": 0, "too_close_to_tell": 1}, "on_each_pair's_order": {"agree": 0, "disagree": 0, "too_close_to_tell": 1}}, "HSE06-D3(BJ) against r²SCAN+rVV10": {"on_each_member's_sign": {"agree": 1, "disagree": 0, "too_close_to_tell": 1}, "on_each_pair's_order": {"agree": 0, "disagree": 0, "too_close_to_tell": 1}, "mean_difference": 0.05, "mean_absolute_difference_as_percent_of_the_mean_size": 125.0, "mean_absolute_difference_in_changes_between_members_as_percent_of_their_mean_size": null}, "rev-vdW-DF2 against r²SCAN+rVV10": {"on_each_member's_sign": {"agree": 1, "disagree": 0, "too_close_to_tell": 1}, "on_each_pair's_order": {"agree": 0, "disagree": 0, "too_close_to_tell": 1}, "mean_difference": 0.125, "mean_absolute_difference_as_percent_of_the_mean_size": 312.5, "mean_absolute_difference_in_changes_between_members_as_percent_of_their_mean_size": null}, "RPBE against r²SCAN+rVV10": {"on_each_member's_sign": {"agree": 1, "disagree": 0, "too_close_to_tell": 1}, "on_each_pair's_order": {"agree": 0, "disagree": 0, "too_close_to_tell": 1}, "mean_difference": 0.17, "mean_absolute_difference_as_percent_of_the_mean_size": 425.0, "mean_absolute_difference_in_changes_between_members_as_percent_of_their_mean_size": null}}}]}